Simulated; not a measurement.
{"material": "HfO2 with Ho on 12.5% of the cation sites and compensating vacancies on 3.12% of the O sites, stress-free", "series": ["HfO2 with 4 X on cation sites and 2 anion vacancies, in a cell of 32 formula units, stress-free: the element X changes", "Fluorite oxides with 4 Ho on cation sites and 2 anion vacancies, in a cell of 32 formula units, stress-free: the host changes", "HfO2 with 2n Ho on cation sites and n anion vacancies, in a cell of 32 formula units, stress-free: the number n changes"], "method": "Plane-wave PAW DFT in our DFT code, with static nuclei, in a neutral periodic cell of 32 formula units, Hf28Ho4O62. Structures were searched with the learned potential PET-MAD, which also proposed the steps, and relaxed on r²SCAN+rVV10's forces at the k-point (¼, ¼, ¼). Values in r²SCAN, PBEsol and LDA are each relaxed again in that functional, on its own lattice, and HSE06's are single points on the r²SCAN+rVV10 structures. Energies, gaps and charges are taken on four k-points that include Γ, after a search for lower electronic states, which also tries spin in the main method, and in the others if the gap is narrow. A gap is between the last filled and the first empty level there, a defect's included. The smooth cutoff is centred at 570 eV, or 510 eV in HSE06. The cell's edges are free and its angles held. The polar phase's long axis is a, its polar and spacer layers alternate along b, and its polar axis is c. Space groups are those of the pure oxides. The starting state was tested for a plateau by relaxing its atoms further, towards 0.001 eV/Å, and then its cell if they moved, and any fall of over 0.5 meV per formula unit was kept. The reversed states and any minimum on a route weren't tested so. The cations are in one fixed quasi-random arrangement. The 4f shell of Ho is held in the core. Coordinations are Hoppe's effective ones, with their weighted bond lengths. The dopants' and vacancies' sites aren't searched again in the reversed state, so it can differ in energy. Uniform reversal is a climbing elastic band on which the rows of anions along c are held in step, as is the ions' net shift along a and b. The atoms are otherwise free. A barrier is its top over the starting state. That top wasn't tested for a second unstable direction, so a lower way may lie beside it. The polarisation is half the charge that a reversal moves along c, by Berry phases. Those phases, and the images' and the reversed state's energies, are at (¼, ¼, ¼). The steepest slope is the field along c at which the band's own path would run downhill throughout. Nothing is relaxed in a field, so it only estimates the intrinsic coercive field. Real films switch by nuclei and moving walls, at lower fields. The free path holds no atoms, and its barrier depends on the cell's size. It was searched with PET-MAD, on which its way between the saddles rests. The other methods have only the saddle that is highest in the main one.", "known_errors": ["The checks against measurements give mean differences, for r²SCAN+rVV10 unless another method is named. Our marks were set beforehand. A value's is in brackets, and changes between compositions or stresses have to be within 50% of their size, with 80% going the right way.", "The polarisation by the tetragonal route, against spontaneous ones inferred from Y-doped HfO2 films: 12% off on 3 values (mark 20%). This met our marks.", "That polarisation, against √3 times the remanent one of (111) HfO2 films with Ce, Y or Zr: 2.1 times as large on 5 values (mark 20%); the changes are 46% off; 2 of 2 go the right way. This missed our marks. A remanent value counts only the part of a film that is polar and switches.", "The steepest slope of a uniform reversal's energy against its polarisation, on the route where it's least, against the coercive fields along c of (111) HfO2 films with Ce, Y or Zr: 7.7 times as large on 5 values (mark 50%). This missed our marks. Films switch by nuclei and moving walls.", "Barriers have no measured values. Other dopants weren't checked, nor the effects of vacancies or strain.", "VASP's r²SCAN+rVV10 differs by 4% on 22 barriers (of 74 meV per formula unit on average).", "In undoped crystals, on 24 barriers (of 106 meV per formula unit on average), the differences from the RPA are 5% for r²SCAN+rVV10, 7% for r²SCAN, 5% for PBEsol, 9% for LDA and 12% for HSE06.", "The free path is searched twice, the second time harder, and the lower sound one is kept. ", "Our DFT code warns that the Berry phases' mesh is coarse, but 2×2×4 k-points changed 15 polarisations by 0.3% at most.", "Another quasi-random arrangement of the dopants changed 48 uniform barriers by 11% on average, and 37 meV per formula unit at most."], "starting_state": {"r²SCAN+rVV10": {"a_b_c_A": [5.244, 5.056, 5.107], "volume_per_cation_site_A3": 33.86, "by_element": {"Ho": {"coordination": 6.8, "bond_A": 2.286, "bader_charge_e": 2.21}, "Hf": {"coordination": 6.5, "bond_A": 2.124, "bader_charge_e": 2.72}, "O": {"coordination": 3.4, "bond_A": 2.137, "bader_charge_e": -1.37}}, "mean_anion_shifts_from_fluorite_A": {"tetragonal_along_a": 0.31, "polar_along_c": 0.243, "antipolar_along_c": 0.24}}, "gap_eV": {"r²SCAN+rVV10": 4.26, "HSE06": 5.41}}, "uniform_reversal": {"by the tetragonal structure": {"motion": "The threefold oxygens go back through their fluorite sites, and the same layers end polar.", "barrier_meV_per_formula_unit": {"r²SCAN+rVV10": 40.4, "r²SCAN": 42.7, "PBEsol": 37.4, "LDA": 32.1, "HSE06": 38.3}, "polarisation_uC_per_cm2": {"r²SCAN+rVV10": 37.7, "r²SCAN": 37.0, "PBEsol": 38.2, "LDA": 38.3}, "steepest_slope_as_a_field_there_and_back_MV_per_cm": {"r²SCAN+rVV10": [9.8, 2.9], "r²SCAN": [10.4, 3.1], "PBEsol": [9.1, 2.8], "LDA": [7.9, 5.4]}, "reversed_state's_energy_meV_per_formula_unit": {"r²SCAN+rVV10": 36.0, "r²SCAN": 36.1, "PBEsol": 33.1, "LDA": 31.5}, "r²SCAN+rVV10": {"band": "It began as a straight one by the undistorted tetragonal structure, since a band by way of the relaxed tetragonal minimum was higher.", "anions'_mean_travel_against_the_cations_A": 0.413, "effective_charge_of_an_anion_over_that_travel_e": -1.99, "images": {"charge_switched_uC_per_cm2": [0.0, 4.4, 9.7, 15.9, 24.9, 29.0, 34.8, 42.0, 49.7, 57.4, 63.4, 70.3, 75.4], "energy_meV_per_formula_unit": [0.0, 4.0, 14.1, 25.9, 32.6, 31.5, 28.1, 26.6, 31.9, 38.3, 40.2, 38.2, 36.0], "largest_force_left_eV_per_A": 0.05}}, "top": {"r²SCAN+rVV10": {"a_b_c_A": [5.202, 5.088, 5.094], "volume_per_cation_site_A3": 33.71, "by_element": {"Ho": {"coordination": 7.0, "bond_A": 2.286, "bader_charge_e": 2.21}, "Hf": {"coordination": 6.5, "bond_A": 2.129, "bader_charge_e": 2.73}, "O": {"coordination": 3.3, "bond_A": 2.143, "bader_charge_e": -1.38}}, "mean_anion_shifts_from_fluorite_A": {"tetragonal_along_a": 0.245, "polar_along_c": -0.101, "antipolar_along_c": -0.094}}, "gap_eV": {"r²SCAN+rVV10": 4.49, "HSE06": 5.63}}}, "with the layers changing roles": {"motion": "The spacer layers turn polar as the polar ones turn into spacers. Halfway is the Pbcn structure, or the tetragonal one where the antipolar shift vanishes.", "barrier_meV_per_formula_unit": {"r²SCAN+rVV10": 50.3, "r²SCAN": 49.7, "PBEsol": 47.2, "HSE06": 46.9}, "polarisation_uC_per_cm2": {"r²SCAN+rVV10": 43.5, "r²SCAN": 41.7, "PBEsol": 42.8, "LDA": 43.7}, "steepest_slope_as_a_field_there_and_back_MV_per_cm": {"r²SCAN+rVV10": [9.5, 3.8], "r²SCAN": [9.9, 3.8], "PBEsol": [8.9, 3.2], "LDA": [8.1, 3.3]}, "reversed_state's_energy_meV_per_formula_unit": {"r²SCAN+rVV10": 41.1, "r²SCAN": 39.7, "PBEsol": 40.7, "LDA": 43.8}, "antipolar_shift_near_halfway_A": {"r²SCAN+rVV10": 0.05, "r²SCAN": 0.05, "PBEsol": 0.04, "LDA": 0.04}, "r²SCAN+rVV10": {"anions'_mean_travel_against_the_cations_A": 0.485, "effective_charge_of_an_anion_over_that_travel_e": -1.96, "images": {"charge_switched_uC_per_cm2": [0.0, 2.0, 5.0, 8.7, 13.3, 19.7, 27.5, 36.0, 47.5, 58.0, 68.1, 72.2, 76.2, 82.0, 87.1], "energy_meV_per_formula_unit": [0.0, 0.8, 4.1, 10.5, 19.8, 30.0, 35.0, 34.4, 37.5, 46.3, 50.2, 49.7, 47.5, 43.1, 41.1], "largest_force_left_eV_per_A": 0.08}}, "top": {"r²SCAN+rVV10": {"a_b_c_A": [5.22, 5.094, 5.094], "volume_per_cation_site_A3": 33.86, "by_element": {"Ho": {"coordination": 6.8, "bond_A": 2.286, "bader_charge_e": 2.21}, "Hf": {"coordination": 6.4, "bond_A": 2.123, "bader_charge_e": 2.73}, "O": {"coordination": 3.3, "bond_A": 2.139, "bader_charge_e": -1.37}}, "mean_anion_shifts_from_fluorite_A": {"tetragonal_along_a": 0.268, "polar_along_c": -0.128, "antipolar_along_c": 0.133}}, "gap_eV": {"r²SCAN+rVV10": 4.42, "HSE06": 5.54}}}, "across the cation planes": {"motion": "The threefold oxygens go on through a plane of cations, by the Pbcm structure. That moves charge the opposite way to the other two routes.", "barrier_meV_per_formula_unit": {"r²SCAN+rVV10": 181.5, "r²SCAN": 190.0, "PBEsol": 176.5, "LDA": 177.0, "HSE06": 203.9}, "polarisation_uC_per_cm2": {"r²SCAN+rVV10": 70.0, "r²SCAN": 70.3, "PBEsol": 69.7, "LDA": 70.5}, "steepest_slope_as_a_field_there_and_back_MV_per_cm": {"r²SCAN+rVV10": [23.1, 29.8], "r²SCAN": [30.6], "PBEsol": [23.9, 29.3], "LDA": [23.6, 29.8]}, "reversed_state's_energy_meV_per_formula_unit": {"r²SCAN+rVV10": 22.8, "r²SCAN": 23.2, "PBEsol": 20.6, "LDA": 20.5}, "r²SCAN+rVV10": {"anions'_mean_travel_against_the_cations_A": 0.756, "effective_charge_of_an_anion_over_that_travel_e": -2.02, "images": {"charge_switched_uC_per_cm2": [0.0, 6.9, 15.9, 29.0, 47.2, 68.2, 92.1, 111.9, 122.9, 131.9, 139.9], "energy_meV_per_formula_unit": [0.0, 9.6, 49.7, 105.6, 161.3, 181.3, 160.8, 122.7, 94.3, 40.0, 22.8], "largest_force_left_eV_per_A": 0.08}}, "top": {"r²SCAN+rVV10": {"a_b_c_A": [5.267, 5.0, 5.065], "volume_per_cation_site_A3": 33.34, "by_element": {"Ho": {"coordination": 6.5, "bond_A": 2.28, "bader_charge_e": 2.2}, "Hf": {"coordination": 6.2, "bond_A": 2.115, "bader_charge_e": 2.71}, "O": {"coordination": 3.1, "bond_A": 2.119, "bader_charge_e": -1.36}}, "mean_anion_shifts_from_fluorite_A": {"tetragonal_along_a": 0.34, "polar_along_c": 0.608, "antipolar_along_c": 0.606}}, "gap_eV": {"r²SCAN+rVV10": 3.79, "HSE06": 4.89}}}}, "easiest_uniform_route": {"r²SCAN+rVV10": "by the tetragonal structure", "r²SCAN": "by the tetragonal structure", "PBEsol": "by the tetragonal structure", "LDA": "by the tetragonal structure", "HSE06": "by the tetragonal structure"}, "lowest_free_path_found": {"search": "PET-MAD relaxed 14 paths, towards 3 reversed states. The one that was kept, by its r²SCAN+rVV10 top, began as the route by the tetragonal structure, taken as a moving front. It has 2 high summits in PET-MAD, of which r²SCAN+rVV10 refined 1.", "barrier_meV_per_formula_unit": {"r²SCAN+rVV10": 36.7, "r²SCAN": 37.0, "PBEsol": 33.9, "LDA": 31.7, "HSE06": 34.1}, "note": "Its rows of oxygen are in step at its top, as at a saddle of uniform reversal, though a single atom can lead the motion there. That top is lower than the bands above found.", "r²SCAN+rVV10": {"barrier_eV_per_cell": 1.17, "rows_of_oxygen_at_the_top": {"under a fifth of the way": 0, "on their way": 1, "over four fifths of the way": 7}}, "top": {"r²SCAN+rVV10": {"a_b_c_A": [5.219, 5.082, 5.099], "volume_per_cation_site_A3": 33.81, "by_element": {"Ho": {"coordination": 6.8, "bond_A": 2.279, "bader_charge_e": 2.21}, "Hf": {"coordination": 6.5, "bond_A": 2.127, "bader_charge_e": 2.73}, "O": {"coordination": 3.3, "bond_A": 2.141, "bader_charge_e": -1.37}}, "mean_anion_shifts_from_fluorite_A": {"tetragonal_along_a": 0.267, "polar_along_c": -0.142, "antipolar_along_c": -0.136}}, "gap_eV": {"r²SCAN+rVV10": 4.5, "HSE06": 5.63}}}, "changes": {"from": "HfO2, stress-free", "the barrier to uniform reversal by the tetragonal structure, in meV per formula unit": {"r²SCAN+rVV10": -45.2, "r²SCAN": -41.9, "PBEsol": -42.4, "LDA": -46.8, "HSE06": -41.9, "methods_agree_on_the_sign": "yes"}, "the barrier to uniform reversal with the layers changing roles, in meV per formula unit": "Not compared, as the two cases' bands pass by different structures halfway.", "the barrier to uniform reversal across the cation planes, in meV per formula unit": {"r²SCAN+rVV10": 13.8, "r²SCAN": 8.0, "PBEsol": 6.0, "LDA": 10.8, "HSE06": 3.8, "methods_agree_on_the_sign": "yes"}, "the barrier on the lowest free path found, in meV per formula unit": {"methods_agree_on_the_sign": "yes", "note": "The two paths lead to different reversed states, by different routes, which the methods can rank differently. The two paths differ in kind, as only one has its rows in step at its top."}, "the polarisation that reverses by the tetragonal structure, in μC/cm²": {"r²SCAN+rVV10": -16.2, "r²SCAN": -15.2, "PBEsol": -16.2, "LDA": -18.6, "methods_agree_on_the_sign": "yes"}, "the polarisation that reverses across the cation planes, in μC/cm²": {"r²SCAN+rVV10": 1.8, "r²SCAN": 1.0, "PBEsol": 2.0, "LDA": 3.1, "methods_agree_on_the_sign": "yes"}}, "r²SCAN+rVV10_structure_at_the_top_by_the_tetragonal_structure": {"cell_A": [[10.403, 0.0, 0.0], [0.0, 10.177, 0.0], [0.0, 0.0, 10.187]], "fractional_positions": {"Ho": "0.9860 0.0069 0.0223; 0.2520 0.5107 0.2768; 0.4970 0.5001 0.5157; 0.4961 0.7544 0.7666", "Hf": "0.9946 0.0044 0.5255; 0.0121 0.2520 0.2767; 0.0022 0.2569 0.7708; 0.9930 0.5104 0.0264; 0.9893 0.5078 0.5271; 0.0180 0.7503 0.2745; 0.0070 0.7405 0.7788; 0.2379 0.0056 0.2626; 0.2500 0.9986 0.7727; 0.2326 0.2408 0.0031; 0.2419 0.2426 0.5234; 0.2580 0.5075 0.7749; 0.2506 0.7563 0.0219; 0.2392 0.7399 0.5317; 0.4920 0.0083 0.0229; 0.4994 0.0154 0.5367; 0.5131 0.2363 0.2771; 0.4980 0.2549 0.7782; 0.5175 0.5066 0.0069; 0.5163 0.7327 0.2517; 0.7663 0.0106 0.2805; 0.7635 0.0064 0.7681; 0.7350 0.2464 0.0308; 0.7403 0.2489 0.5297; 0.7675 0.5134 0.2756; 0.7581 0.5112 0.7735; 0.7423 0.7638 0.0089; 0.7343 0.7478 0.5179", "O": "0.1370 0.1332 0.1450; 0.1061 0.1143 0.3923; 0.1453 0.1096 0.6407; 0.1086 0.1276 0.8886; 0.1135 0.3782 0.1270; 0.1592 0.3506 0.3825; 0.0856 0.3539 0.6176; 0.1553 0.3641 0.8690; 0.1447 0.6376 0.1434; 0.1112 0.6224 0.4043; 0.1324 0.6087 0.6518; 0.1130 0.6189 0.8990; 0.1099 0.8791 0.1424; 0.1743 0.8664 0.3882; 0.0867 0.8579 0.6316; 0.1484 0.8636 0.8824; 0.3838 0.1456 0.1433; 0.3632 0.0944 0.4006; 0.3948 0.1312 0.6549; 0.3509 0.1236 0.8944; 0.4032 0.3691 0.3628; 0.3393 0.3727 0.6423; 0.3965 0.3748 0.9083; 0.4052 0.5987 0.1424; 0.3707 0.6741 0.3903; 0.3725 0.6251 0.6434; 0.3600 0.6247 0.9012; 0.3579 0.8712 0.1727; 0.3429 0.8880 0.6290; 0.3852 0.8835 0.9076; 0.6377 0.1066 0.1523; 0.6149 0.1194 0.4069; 0.6393 0.1143 0.6521; 0.5954 0.1368 0.9081; 0.5743 0.3535 0.1272; 0.6686 0.3610 0.3752; 0.5960 0.3543 0.6385; 0.6549 0.3792 0.8876; 0.6542 0.6177 0.1374; 0.6221 0.6185 0.3830; 0.6465 0.6175 0.6407; 0.6197 0.6273 0.8911; 0.5817 0.8480 0.1012; 0.6443 0.8668 0.3587; 0.5895 0.8604 0.6058; 0.6487 0.8874 0.8732; 0.8808 0.1504 0.1529; 0.8629 0.1456 0.4011; 0.8947 0.1375 0.6463; 0.8468 0.1445 0.8917; 0.8363 0.4004 0.1165; 0.9205 0.4064 0.3653; 0.8405 0.3954 0.6229; 0.9137 0.4001 0.8703; 0.9028 0.6400 0.1499; 0.8651 0.6466 0.3963; 0.8893 0.6418 0.6457; 0.8624 0.6349 0.8982; 0.8306 0.8930 0.1286; 0.9210 0.9022 0.3652; 0.8325 0.9021 0.6073; 0.8946 0.8809 0.8668"}}, "run_times": ["tighter r²SCAN+rVV10 relaxations of the phases in our DFT code, 12 runs (94 atoms): 69 to 116 s each on 8 vCPUs (AMD EPYC 9755).", "one route's r²SCAN+rVV10 relaxations and elastic bands in our DFT code, with starts and steps from PET-MAD, 4 runs (94 atoms): 963 to 1,876 s each on 8 vCPUs (AMD EPYC 9755).", "a search for paths with PET-MAD, and its r²SCAN+rVV10 saddles in our DFT code, 2 runs (94 atoms): 1,062 to 1,882 s each on 16 vCPUs (AMD EPYC 9755).", "r²SCAN+rVV10 single points in our DFT code, with a search for lower electronic states and Bader charges (94 atoms): 2,117 s on 8 vCPUs (AMD EPYC 9755).", "the phases, bands and saddle relaxed again in r²SCAN, in our DFT code, with steps from PET-MAD (94 atoms): 2,624 s on 8 vCPUs (AMD EPYC 9755).", "tighter r²SCAN relaxations of the phases in our DFT code (94 atoms): 405 s on 8 vCPUs (AMD EPYC 9755).", "r²SCAN single points in our DFT code, with a search for lower electronic states (94 atoms): 930 s on 8 vCPUs (AMD EPYC 9755).", "the phases, bands and saddle relaxed again in PBEsol, in our DFT code, with steps from PET-MAD (94 atoms): 1,723 s on 8 vCPUs (AMD EPYC 9755).", "tighter PBEsol relaxations of the phases in our DFT code (94 atoms): 211 s on 8 vCPUs (AMD EPYC 9755).", "PBEsol single points in our DFT code, with a search for lower electronic states (94 atoms): 545 s on 8 vCPUs (AMD EPYC 9755).", "the phases, bands and saddle relaxed again in LDA, in our DFT code, with steps from PET-MAD (94 atoms): 1,745 s on 8 vCPUs (AMD EPYC 9755).", "tighter LDA relaxations of the phases in our DFT code (94 atoms): 273 s on 8 vCPUs (AMD EPYC 9755).", "LDA single points in our DFT code, with a search for lower electronic states (94 atoms): 575 s on 8 vCPUs (AMD EPYC 9755).", "HSE06 single points in our DFT code, with a search for lower electronic states, 2 runs (94 atoms): 15 to 74 s each on one H100.", "r²SCAN+rVV10 single points in our DFT code, with a search for lower electronic states and Berry phases (94 atoms): 3,025 s on 8 vCPUs (AMD EPYC 9755).", "r²SCAN single points in our DFT code, with a search for lower electronic states and Berry phases (94 atoms): 3,239 s on 8 vCPUs (AMD EPYC 9755).", "PBEsol single points in our DFT code, with a search for lower electronic states and Berry phases (94 atoms): 2,119 s on 8 vCPUs (AMD EPYC 9755).", "LDA single points in our DFT code, with a search for lower electronic states and Berry phases (94 atoms): 1,767 s on 8 vCPUs (AMD EPYC 9755).", "r²SCAN+rVV10 single points in our DFT code, with a search for lower electronic states, 2 runs (94 atoms): 262 to 333 s each on 8 vCPUs (AMD EPYC 9755)."]}